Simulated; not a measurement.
{"formula": "MnSn2F6", "space_group": "C2/c", "property": "phonon spectrum", "method": {"name": "harmonic phonons by finite displacements in r²SCAN+U+rVV10", "program": "Our DFT code for the forces and phonopy 4.13 for the interpolation, with our own scripts for the force constants and sums", "known_error": "In our tests of r²SCAN, 11 of 136 crystals with a measured structure had an imaginary mode, and in 7 crystals whose lowest mode was at 20i to 73i cm⁻¹, VASP's lay within 9 cm⁻¹ of it."}, "notes": ["The force constants are from frozen waves at 6 distinct wavevectors, on a superlattice that is at least 11 Å across.", "The LO–TO splitting is from Born charges and ε∞ found by perturbation theory in our DFT code with PBEsol+U, on the crystal as relaxed in PBEsol+U, with a U of 3.9 eV on Mn, so the longitudinal modes and the highest frequency are less sure than the rest.", "The optical frequencies at Γ are without the shift of the longitudinal modes.", "The zone's boundary is listed only where a wave doubles the cell.", "The dispersion's lines are in the reciprocal axes of the conventional cell, and run from Γ up to the wave that doubles the primitive cell. A point with * is interpolated, which is least sure for the lowest branches, and can make a real mode imaginary. At ζ = 0 the longitudinal modes have their shift for that direction.", "A negative frequency is an imaginary one.", "Wavevectors q are in the reciprocal axes of the conventional cell. After ≡ comes the shortest equivalent one.", "The values leave out spin–orbit coupling.", "The remaining notes are on the crystal's structure and ground state.", "In our tests on five chlorides and bromides, the gap in r²SCAN with a U was up to 1.5 eV too narrow. We have tested no fluoride, whose gap may be several eV too narrow.", "r²SCAN+U+rVV10 can choose the wrong magnetic order, or give one to a crystal that really has none."], "caution": "Some of these results are doubtful; see the notes after them.", "values": {"has_imaginary_modes": true, "most_imaginary_frequency_cm-1": -37, "most_imaginary_at": "Γ", "highest_frequency_cm-1": 479, "optical_frequencies_at_gamma_cm-1": [-37, 40, 56, 58, 63, 68, 76, 78, 87, 93, 108, 109, 123, 124, 128, 133, 146, 148, 160, 165, 174, 178, 182, 192, 197, 198, 210, 223, 227, 232, 234, 247, 254, 254, 256, 280, 308, 321, 322, 361, 362, 373, 377, 383, 394, 413, 419, 422, 438, 459, 470], "highest_longitudinal_frequency_at_gamma_cm-1": 478, "frequencies_at_zone_boundary_cm-1": {"q = (1/2, 1/2, 1/2)": [-28, 17, 42, 51, 53, 59, 61, 74, 76, 77, 80, 94, 99, 106, 116, 118, 123, 132, 137, 140, 149, 151, 162, 173, 173, 180, 192, 199, 209, 209, 214, 227, 234, 241, 259, 264, 266, 271, 281, 307, 319, 320, 360, 362, 363, 380, 390, 410, 418, 433, 446, 450, 457, 472], "q = (1, 0, 1/2)": [-17, -17, 39, 39, 60, 60, 66, 66, 80, 80, 94, 94, 96, 96, 112, 112, 138, 138, 147, 147, 155, 155, 168, 168, 177, 177, 191, 191, 196, 196, 214, 214, 240, 240, 256, 256, 281, 281, 299, 299, 313, 313, 363, 363, 376, 376, 392, 392, 428, 428, 447, 447, 465, 465], "q = (1/2, 1/2, 0)": [17, 34, 36, 43, 48, 56, 60, 64, 65, 72, 76, 86, 91, 95, 108, 121, 124, 141, 141, 157, 162, 165, 173, 179, 184, 186, 197, 197, 200, 209, 213, 222, 232, 243, 246, 259, 260, 282, 290, 297, 313, 316, 358, 375, 378, 378, 396, 409, 412, 424, 444, 450, 456, 479], "q = (1, 0, 0) ≡ (0, 1, 0)": [20, 26, 31, 37, 46, 64, 65, 66, 71, 77, 84, 88, 89, 103, 119, 120, 121, 133, 137, 138, 142, 153, 157, 186, 189, 190, 201, 202, 204, 206, 216, 222, 229, 245, 248, 263, 267, 272, 287, 296, 305, 319, 356, 356, 390, 396, 398, 408, 415, 437, 439, 443, 449, 478], "q = (0, 0, 1/2)": [32, 32, 42, 42, 54, 54, 68, 68, 72, 72, 88, 88, 101, 101, 111, 111, 127, 127, 148, 148, 151, 151, 163, 163, 182, 182, 198, 198, 207, 207, 217, 217, 245, 245, 249, 249, 276, 276, 301, 301, 314, 314, 360, 360, 363, 363, 407, 407, 429, 429, 444, 444, 468, 468]}, "dispersion_cm-1": {"(ζ, 0, 0)": {"ζ = 0": [-37, 0, 0, 0, 40, 58, 58, 63, 68, 76, 78, 93, 96, 108, 109, 124, 128, 133, 136, 146, 148, 160, 174, 176, 182, 192, 197, 198, 205, 223, 224, 227, 232, 234, 247, 254, 256, 259, 280, 308, 321, 322, 362, 372, 373, 377, 394, 413, 419, 422, 438, 456, 459, 470], "ζ = 1/2*": [-23, 31, 35, 40, 41, 57, 64, 65, 66, 68, 77, 86, 96, 104, 108, 113, 119, 141, 144, 153, 155, 160, 168, 178, 188, 192, 192, 198, 206, 210, 213, 222, 234, 246, 248, 248, 267, 271, 287, 309, 310, 312, 357, 367, 382, 384, 396, 412, 413, 432, 444, 448, 453, 474], "ζ = 1": [20, 26, 31, 37, 46, 64, 65, 66, 71, 77, 84, 88, 89, 103, 119, 120, 121, 133, 137, 138, 142, 153, 157, 186, 189, 190, 201, 202, 204, 206, 216, 222, 229, 245, 248, 263, 267, 272, 287, 296, 305, 319, 356, 356, 390, 396, 398, 408, 415, 437, 439, 443, 449, 478]}, "(0, ζ, 0)": {"ζ = 0": [0, 0, 0, 40, 56, 58, 58, 63, 68, 76, 86, 87, 93, 109, 123, 124, 124, 133, 146, 148, 149, 160, 165, 178, 182, 192, 197, 198, 210, 215, 223, 227, 232, 246, 254, 254, 256, 279, 280, 308, 322, 327, 361, 362, 377, 383, 389, 394, 413, 419, 438, 459, 470, 478], "ζ = 1/2*": [14, 19, 35, 41, 52, 52, 58, 67, 71, 71, 84, 89, 91, 103, 119, 122, 129, 133, 143, 147, 151, 155, 161, 180, 187, 192, 192, 201, 206, 213, 215, 228, 231, 245, 249, 251, 262, 285, 289, 296, 312, 322, 357, 360, 383, 394, 396, 398, 414, 420, 440, 455, 462, 478], "ζ = 1": [20, 26, 31, 37, 46, 64, 65, 66, 71, 77, 84, 88, 89, 103, 119, 120, 121, 133, 137, 138, 142, 153, 157, 186, 189, 190, 201, 202, 204, 206, 216, 222, 229, 245, 248, 263, 267, 272, 287, 296, 305, 319, 356, 356, 390, 396, 398, 408, 415, 437, 439, 443, 449, 478]}, "(0, 0, ζ)": {"ζ = 0": [-37, 0, 0, 0, 47, 58, 63, 68, 76, 78, 84, 92, 93, 108, 109, 124, 128, 133, 136, 146, 148, 160, 172, 174, 180, 182, 192, 197, 198, 220, 223, 227, 232, 234, 247, 254, 256, 276, 298, 308, 321, 322, 362, 362, 373, 377, 388, 413, 419, 422, 438, 459, 470, 476], "ζ = 1/4*": [-21, 26, 26, 37, 51, 51, 66, 70, 75, 78, 83, 90, 97, 106, 107, 116, 119, 140, 143, 145, 152, 155, 157, 173, 183, 186, 188, 199, 210, 212, 218, 224, 231, 240, 249, 259, 260, 277, 300, 313, 313, 318, 356, 359, 371, 372, 396, 414, 417, 431, 438, 454, 464, 477], "ζ = 1/2": [32, 32, 42, 42, 54, 54, 68, 68, 72, 72, 88, 88, 101, 101, 111, 111, 127, 127, 148, 148, 151, 151, 163, 163, 182, 182, 198, 198, 207, 207, 217, 217, 245, 245, 249, 249, 276, 276, 301, 301, 314, 314, 360, 360, 363, 363, 407, 407, 429, 429, 444, 444, 468, 468]}}, "density_of_states": {"bin_width_cm-1": 25, "percent_of_modes": [2, 5, 9, 8, 6, 7, 6, 8, 7, 5, 5, 4, 5, 0, 5, 4, 4, 4, 4, 0], "percent_imaginary": 1.2}, "mean_frequency_cm-1": null, "zero_point_energy_meV_per_atom": null, "vibrational_entropy_J_per_K_mol_atoms": null, "isochoric_heat_capacity_J_per_K_mol_atoms": null}, "structure": {"cell": {"a": 10.21, "b": 11.596, "c": 5.527, "beta": 111.93}, "sites": [["Mn", "4e", 0, 0.0794, 0.25], ["Sn", "8f", 0.1851, 0.374, 0.2112], ["F", "8f", 0.1418, 0.0058, 0.0985], ["F", "8f", 0.1284, 0.2072, 0.466], ["F", "8f", 0.1196, 0.4448, 0.4863]], "relaxed_in": "r²SCAN+U+rVV10 (U = 1.7 eV on Mn)", "starting_structure": "a calculated one from the Alexandria database"}, "ground_state": {"method": "r²SCAN+U+rVV10", "program": "our DFT code", "energy_above_hull_meV_per_atom": 57, "magnetic_order": "ferromagnetic", "kind_of_order_is_decided_in_this_method": false}, "notes_on_the_results": {"notes": ["There are imaginary modes at 3 of the 6 wavevectors that were calculated. The lowest calculated mode is 37i cm⁻¹ at Γ. It has 52% of its kinetic energy on Sn, 36% on F and 12% on Mn. F moves furthest. So the crystal would distort at 0 K, unless zero-point motion prevents it. Heat can make such a structure stable, which harmonic phonons can't show.", "The sums over the modes don't count as values, since they need every mode to be real. With every imaginary mode, which is 1.2% of all, taken as a real one of the same size, the sums over the zone give a mean frequency of 215 cm⁻¹, a zero-point energy of 40.0 meV per atom, and at 298 K an entropy of 31.7 and a heat capacity of 22.3 J/(K·mol of atoms). The lowest gap in the spectrum runs from 327 to 354 cm⁻¹.", "The forces are those of its calculated ferromagnetic order at 0 K.", "The remaining notes are on the crystal's structure and ground state.", "The magnetic order is undecided, since the lowest states are too close to rank with confidence.", "The gap depends on the order: in r²SCAN+U+rVV10 and on the same k-points, another state, with opposed spins and no net moment, has a gap that is 0.14 eV wider."]}, "run_times": {"this_property": ["Our DFT code, r²SCAN+U+rVV10 single point, 125 runs (spin-polarised): from 17 s (18 atoms, 64 k-points) to 60 s (36 atoms, 32 k-points) on 16 vCPUs (AMD EPYC), summing to 83 min.", "Our DFT code, PBEsol+U single point (18 atoms, 36 k-points, spin-polarised): 16 s on 4 vCPUs (AMD EPYC).", "Our DFT code, PBEsol+U relaxation, 2 runs (18 atoms, spin-polarised): 15 s (120 k-points, 2 steps) and 20 s (36 k-points, 11 steps) on 16 vCPUs (AMD EPYC).", "Our DFT code, PBEsol+U single point with band energies, 2 runs (18 atoms, 120 k-points, spin-polarised): 15 s (bands at 20 k-points) and 25 s (bands at 82 k-points) on 16 vCPUs (AMD EPYC).", "Our DFT code, PBEsol+U DFPT permittivity and Born charges with their ground state (18 atoms, 48 k-points, further k-points of its own for the field's response, spin-polarised): 55 s on 16 vCPUs (AMD EPYC).", "phonopy, phonon spectrum and thermal properties from given force constants (18 atoms): 5 s on 4 vCPUs (AMD EPYC).", "phonopy, phonon density of states from given force constants (18 atoms): 3 s on 4 vCPUs (AMD EPYC).", "phonopy, phonon dispersion from given force constants (18 atoms): 2 s on 4 vCPUs (AMD EPYC).", "Together these used 23 vCPU-hours."]}}